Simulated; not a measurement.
{"formula": "CdInSnCl5", "space_group": "C2/c", "property": "Bader charges", "method": {"name": "r²SCAN+rVV10, with Bader's analysis of the density", "program": "our DFT code", "known_error": "In our tests on over 100 crystals, our DFT code's and VASP's mean charges of an element differed by 0.01 e in the median, and by about 0.3 e at most, in perchlorates, where our DFT code's match a calculation with all the electrons."}, "notes": ["A Bader charge is not an oxidation state: in a salt it's usually smaller, and in an alloy it also counts how the atoms share the space.", "Our own script averages the atoms' charges, and gives any maximum of the density on a bond between two like atoms of a non-metal or metalloid to those atoms.", "The values leave out spin–orbit coupling.", "The remaining notes are on the crystal's structure and ground state.", "The gap of a halide in r²SCAN+rVV10 is typically 25 to 35% too narrow, by our tests."], "values": {"mean_charges_e": {"Cd": 1.18, "In": 0.82, "Sn": 1.36, "Cl": -0.67}, "mean_basin_volumes_Å3": {"Cd": 20.1, "In": 32.3, "Sn": 22.5, "Cl": 33.7}}, "structure": {"cell": {"a": 8.91, "b": 12.189, "c": 9.713, "beta": 111.94}, "sites": [["Cd", "4e", 0, 0.3243, 0.25], ["In", "4e", 0, 0.6548, 0.25], ["Sn", "4a", 0, 0, 0], ["Cl", "4e", 0, 0.8933, 0.25], ["Cl", "8f", 0.1353, 0.2084, 0.1208], ["Cl", "8f", 0.1835, 0.4273, 0.4683]], "relaxed_in": "r²SCAN+rVV10", "starting_structure": "a calculated one from the Alexandria database"}, "ground_state": {"method": "r²SCAN+rVV10", "program": "our DFT code", "energy_above_hull_meV_per_atom": 112, "magnetic_order": "none"}, "run_times": {"this_property": ["Our DFT code, r²SCAN+rVV10 single point with Bader charges (16 atoms, 84 k-points): 17 s on 16 vCPUs (Intel Xeon)."]}}